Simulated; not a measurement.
{"formula": "Ag2ZrF6", "space_group": "P4_2/mnm", "property": "lattice thermal conductivity", "of": {"temperature_K": 300}, "method": {"name": "harmonic phonons by finite displacements in r²SCAN", "program": "Our DFT code for the forces and phonopy 4.13 for the interpolation, with our own scripts for the force constants and sums", "known_error": "In our tests of r²SCAN, 11 of 136 crystals with a measured structure had an imaginary mode, and in 7 crystals whose lowest mode was at 20i to 73i cm⁻¹, VASP's lay within 9 cm⁻¹ of it."}, "notes": ["The remaining notes are on the crystal's structure and ground state.", "r²SCAN puts Cu's and Ag's filled d levels too high, so such a compound's gap is typically 1 to 2 eV too narrow, and can close."], "caution": "Some of these results are doubtful; see the notes after them.", "structure": {"cell": {"a": 5.303, "c": 10.72}, "sites": [["Ag", "4e", 0, 0, 0.337], ["Zr", "2a", 0, 0, 0], ["F", "4f", 0.2686, 0.2686, 0], ["F", "8j", 0.3159, 0.3159, 0.3622]], "relaxed_in": "r²SCAN", "starting_structure": "a calculated one from the Alexandria database"}, "values": {"conductivity_W_per_m_K": null}, "ground_state": {"method": "r²SCAN", "program": "our DFT code", "energy_above_hull_meV_per_atom": 53, "magnetic_order": "none"}, "notes_on_the_results": {"notes": ["No conductivity was calculated, since the Boltzmann equation needs every phonon to be real.", "There are imaginary modes at 4 of the 6 wavevectors that were calculated. The lowest calculated mode is 26i cm⁻¹ at Γ. It has 100% of its kinetic energy on F, and moves the atoms mostly perpendicular to c. F moves furthest. So the crystal would distort at 0 K, unless zero-point motion prevents it. Heat can make such a structure stable, which harmonic phonons can't show.", "The remaining notes are on the crystal's structure and ground state.", "The crystal lies 53 meV per atom above another structure of this formula, one built by analogy with a form of K₂ZrF₆, in space group C2/c."]}, "run_times": {"this_property": ["Our DFT code, r²SCAN single point (18 atoms, 64 k-points): 13 s on 4 vCPUs (AMD EPYC).", "Our DFT code, r²SCAN single point, 41 runs: from 8 s (18 atoms, 64 k-points) to 51 s (36 atoms, 32 k-points) on 16 vCPUs (AMD EPYC), summing to 14 min.", "Our DFT code, r²SCAN DFPT permittivity and Born charges with their ground state (18 atoms, 75 k-points, further k-points of its own for the field's response): 23 s on 16 vCPUs (AMD EPYC).", "phonopy, phonon spectrum and thermal properties from given force constants (18 atoms): 3 s on 4 vCPUs (AMD EPYC).", "phonopy, phonon density of states from given force constants (18 atoms): 2 s on 4 vCPUs (AMD EPYC).", "Together these used 3.9 vCPU-hours."]}}